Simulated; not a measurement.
{"formula": "MgSiO3", "space_group": "R-3", "property": "relaxed structure and ground state", "method": {"name": "revPBE+D3", "program": "dft", "in_general": "The crystal is relaxed with density functional theory in a plane-wave PAW code, using revPBE+D3, with spin. That is revPBE, a GGA functional, with the D3(BJ) correction for dispersion forces. DFT starts from a learned potential's guess (PET-MAD or PET-OMat) where that lies near the starting structure, and from the starting structure too where the guess goes far. A few collinear magnetic orders are tried wherever a moment survives, and the relaxation keeps the starting symmetry unless such an order lowers it. All this is at 0 K, for perfectly ordered crystals, without zero-point energy, spin–orbit coupling or a Hubbard U."}, "structure": {"cell": {"a": 4.747, "c": 13.558}, "sites": [["Mg", "6c", 0, 0, 0.14], ["Si", "6c", 0, 0, 0.3424], ["O", "18f", 0.011, 0.3804, 0.9258]], "relaxed_in": "revPBE+D3", "starting_structure": "a calculated one from the Materials Project", "before_relaxation": {"space_group": "R-3", "cell": {"a": 4.787, "c": 13.729}, "sites": [["Mg", "6c", 0, 0, 0.1396], ["Si", "6c", 0, 0, 0.3421], ["O", "18f", 0.0114, 0.3815, 0.9265]]}}, "values": {"volume_Å3_per_atom": 8.82, "density_g_per_cm3": 3.78, "formation_energy_eV_per_atom": -2.745, "band_gap_eV": 6.23, "least_direct_gap_eV": 6.33, "magnetic_order": "none"}, "notes_on_the_results": {"notes": ["Relaxed MgSiO₃: space group R-3, 10 atoms in the primitive cell, 8.82 Å³ per atom, 3.78 g/cm³", "Neighbours: Mg has 6 O (3 at 1.99 and 3 at 2.17 Å) [MgO₆ octahedron, angles 71 to 101°]. Si has 6 O (3 at 1.77 and 3 at 1.84 Å) [SiO₆ octahedron, angles 81 to 97°]. O has 2 Si at 1.77 and 1.84 Å and 2 Mg at 1.99 and 2.17 Å. The shortest Mg–Si distance is 2.74 Å, Si–Si 2.75 Å and Mg–Mg 2.83 Å.", "Formation energy: −2.745 eV per atom, from hcp Mg (space group P6_3/mmc), Si (space group Fd-3m) and O₂ molecules.", "Magnetism: no moments survive from a start with parallel spins.", "Band gap (revPBE+D3): 6.23 eV, indirect, from a point near k = (0.12, 0.15, 0.06) to Γ. The least direct gap is 6.33 eV, at Γ. Here k is in the reciprocal axes of the conventional cell."]}, "run_times": {"this_calculation": ["revPBE+D3 single point, 2 runs (10 atoms): 5 s (100 k-points, spin-polarised) and 5 s (448 k-points) on 4 vCPUs (Intel Xeon).", "revPBE+D3 relaxation (10 atoms, 100 k-points, 7 steps): 10 s on 4 vCPUs (Intel Xeon).", "revPBE+D3 single point with band energies, 3 runs (10 atoms, 100 k-points): from 2 s (bands at 32 k-points) to 6 s (bands at 139 k-points) on 4 vCPUs, summing to 10 s.", "s-dftd3, D3 dispersion energies at several volumes (10 atoms): 1 s on 4 vCPUs (Intel Xeon).", "Together these used 2.1 vCPU-minutes."]}}